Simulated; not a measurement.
{"formula": "MgVRh2", "space_group": "Fm-3m", "property": "magnetic ordering temperature, exchange couplings and magnons", "method": {"name": "r²SCAN linear response, with a classical Monte Carlo", "program": "The DFT code and UppASD 6.0.2"}, "notes": ["The spins are turned slightly, with all the electrons free to relax, and the energy is mapped on E = −Σ J e·e over pairs of unit vectors, so a positive J favours parallel spins.", "The model leaves out anisotropy, which can hold a collinear order against a small gain.", "The Curie–Weiss temperature is much rougher than an ordering temperature, and can have the wrong sign where couplings compete.", "A coupling's neighbours are the number of such pairs that an atom of its first site has, on average.", "The remaining notes are on the crystal's structure and ground state.", "r²SCAN can give a metal moments that are too large, or that the real one lacks, and can choose the wrong order."], "caution": "Some of these results are doubtful; see the notes after them.", "values": {"neel_temperature_K": null, "mean_field_temperature_K": null, "curie_weiss_temperature_K": 59, "model_keeps_the_order": false, "magnon_bandwidth_meV": null, "mean_spins_with_what_they_induce_μB": {"V": 1.27}, "chief_couplings": [{"pair": "V–V", "distance_Å": 4.3, "neighbours": 4, "spins": "opposed", "J_meV": -3.79}, {"pair": "V–V", "distance_Å": 4.3, "neighbours": 8, "spins": "half opposed", "J_meV": 1.45}, {"pair": "V–V", "distance_Å": 6.08, "neighbours": 2, "spins": "opposed", "J_meV": -2.53}, {"pair": "V–V", "distance_Å": 6.08, "neighbours": 4, "spins": "parallel", "J_meV": 1.14}, {"pair": "V–V", "distance_Å": 7.45, "neighbours": 8, "spins": "parallel", "J_meV": 1.72}, {"pair": "V–V", "distance_Å": 7.45, "neighbours": 16, "spins": "half opposed", "J_meV": 0.42}, {"pair": "V–V", "distance_Å": 8.6, "neighbours": 8, "spins": "opposed", "J_meV": -0.27}, {"pair": "V–V", "distance_Å": 8.6, "neighbours": 4, "spins": "parallel", "J_meV": 0.23}, {"pair": "V–V", "distance_Å": 9.62, "neighbours": 24, "spins": "67% opposed", "J_meV": {"from": -0.3, "to": 0.0}}, {"pair": "V–V", "distance_Å": 12.16, "neighbours": 2, "spins": "parallel", "J_meV": -0.97}, {"pair": "V–V", "distance_Å": 12.16, "neighbours": 4, "spins": "parallel", "J_meV": -0.19}]}, "structure": {"cell": {"a": 6.082}, "sites": [["Mg", "4a", 0, 0, 0], ["V", "4b", 0.5, 0.5, 0.5], ["Rh", "8c", 0.25, 0.25, 0.25]], "relaxed_in": "r²SCAN", "starting_structure": "a calculated one from the Materials Project"}, "ground_state": {"method": "r²SCAN", "program": "dft", "energy_above_hull_meV_per_atom": 63, "magnetic_order": "antiferromagnetic"}, "notes_on_the_results": {"notes": ["With all its spins parallel, the crystal lies 6.4 meV per spin above this order in r²SCAN, which is far more than in the model. So its spins don't follow the model, and none of these values can be relied on.", "In this calculation it is a metal.", "All of one atom's couplings add up to: V +37.8 meV. In such a sum each counts as positive where it favours this order. The model fades them out between 12 and 24 Å, and each sum is of the faded ones, though the chief couplings are given whole. Pairs that the crystal's symmetry relates have different couplings in this order, which no Heisenberg model on a rigid lattice would give. One cause may be that the order strains the cell, so that the pairs' lengths differ from those listed by up to 0.18 Å. The couplings are therefore averaged, and then add up to: V +6.90 meV. In the model, parallel spins lie 4.2 meV per spin below this order, with the structure held.", "Cooled in UppASD, the model ends in another collinear order, 4.2 meV per spin below this order. That gain is 55.1% of the cooled state's energy. In that state the V–V pairs at 7.45 Å that are opposed in this order have a mean cosine of +1.00, and the V–V pairs at 9.62 Å that are opposed in this order have a mean cosine of +1.00. That is for the averaged couplings. With those that were calculated, a small turn lowers this order's energy.", "In a classical Monte Carlo (UppASD) the cooled state orders at 54 K, against 59 K in mean field. Since that state isn't the collinear order that was calculated, neither of its temperatures is given as a value. Couplings from small turns may not hold so far from the calculated order, so they suggest only that turning some spins would lower it.", "The response is on a k-mesh of 432 points, with a smearing of 0.1 eV.", "A metal's distant couplings converge slowly. In our test on 142 metals of up to 16 atoms, by the force theorem, a k-mesh 1.5 times as fine, with the couplings faded out by 36 Å, changed the mean-field temperature by a median 1%. It changed those stiffnesses and magnon speeds that we would give as values by a median 3%, and one in ten by over 14%, and it reversed the order's stability against small turns in 9 of the metals.", "The remaining notes are on the crystal's structure and ground state.", "A non-collinear magnetic order, of which none was calculated, is likely to be lower.", "In its magnetic order, a distortion strains the crystal by up to 1.5%, which is averaged out in the structure that is given."]}, "run_times": {"this_property": ["r²SCAN single point (16 atoms, 75 k-points, spin-polarised, light settings): 19 s on 4 vCPUs (Intel Xeon).", "r²SCAN single point with exchange couplings (16 atoms, 432 k-points, spin-polarised): 11 min on 16 vCPUs (Intel Xeon).", "UppASD, classical Heisenberg Monte Carlo temperature scan with the model's ground state (4 spins and 2,016 couplings per cell, supercells of some thousands of spins): 11 min on 2 vCPUs (AMD EPYC).", "Together these used 3.4 vCPU-hours."]}}